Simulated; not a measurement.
{"step": "CH3CH* → CH2CH* + H*", "face": "tetragonal MoSi₂(112)", "about": "Part of a network of reactions for the thermal atomic layer deposition of MoSi2 on itself. The slab was cut from the crystal at rev-vdW-DF2's lattice (a = 3.215, c = 7.867 Å), and is 8.3 Å thick, with its lowest 57% of atoms held and Si outermost. In rev-vdW-DF2 it had the lowest surface energy of 19 endings of 9 low-index faces that aren't polar, each in its smallest cell, at chemical potentials midway between those of the film's equilibria with its two neighbouring solids. In rev-vdW-DF2's tests of this slab with Cl, CO and an adatom, a finer k-mesh than the energies' moved an energy of adsorption by up to 0.02 eV (1.8%), a wider cell (where the site was the same) by 0.03 eV (2.3%), and more held layers by 0.09 eV (7.4%), where the percentages are of those energies' mean size. Its outer atoms shift off their symmetric places, in patterns that lie within 0.02 eV a cell of one another. The film is taken to be this form of the crystal, though it may grow in another, or be amorphous.", "method": "Plane-wave PAW DFT in our DFT code. rev-vdW-DF2 made the structures and vibrations, from starts that learned potentials proposed, and r²SCAN+rVV10, optB88-vdW and RPBE are single points on those structures. optB88-vdW is close kin to rev-vdW-DF2, so their agreement shows little, and RPBE has no dispersion, so it binds large fragments too weakly. A star marks what is adsorbed. Each fragment is alone in its cell on a clean face, where a film that grows is crowded and rough. Energies are electronic, with no zero-point energy unless they say so. The slab is Mo24Si60, with its lowest 48 atoms held, in a cell of 1.24 nm² by 25 Å, with a dipole correction. Its k-mesh is 2×2 shifted for structures and 3×3 for energies, which are extrapolated from a Gaussian smearing of 0.2 eV. Each energy had a search for lower electronic states. rev-vdW-DF2's also tested for a magnet, and the other methods have spin only where it found one. Wavenumbers are with the slab held still, so by the reduced mass the stretch of a bond to one of its atoms is too low, by up to about half where that atom is much the lighter. Reactants and products are each at their lowest found, and apart, from runs that aren't among those timed here. Atoms count as bonded within 1.22 times the sum of their covalent radii plus 0.1 Å, and hollows of different stacking aren't told apart.", "search": "The learned potential PET-MAD began 18 scans and 40 guesses with the bonds half made, and refined the lowest, which it also tried at 24 other places. Another learned potential climbed from 32 copies of the lowest tops. DFT tried 2 of the lowest paths, and a lower one may exist. Moves between sites and conformers are taken to be faster than the step. One calculator jumped between all these structures, which is the likely cause of any warning on its trajectory's energy.", "known_errors": ["Against 15 barriers of small molecules on Ru, Rh, Ir and NiAl, derived from measurements (three are those of functionals that match molecular beams, one of them RPBE), the mean absolute error was 0.41 eV (46% of the mean size) in rev-vdW-DF2, 0.50 (55%) in r²SCAN+rVV10, 0.35 (39%) in optB88-vdW and 0.16 (18%) in RPBE. On average rev-vdW-DF2 put the 7 from the gas 0.56 eV (77%) too low, the 5 splittings on the surface 0.29 eV (31%) too low and the 3 recombinations 0.28 eV (22%) too high. In rev-vdW-DF2, 29 differences between them of over 0.2 eV (0.87 on average) were 58% off, and 86% had the right sign. So rev-vdW-DF2 missed our pass mark (0.2 eV and 25%, with differences under 50% off and 85% right in sign). RPBE met it. Trends between faces are barely tested. No measured case had a halogen, a precursor or a large ligand, or was on Mo or a silicide.", "A random 162 steps were searched again on PET-MAD alone, about three times as hard and from another seed. In rev-vdW-DF2 its top was over 0.1 eV lower (about 14% of a typical barrier) in 24, and that much higher in 11. Only 10 of the lower ones were converged saddles that lead to the products, and those were at most 0.5 eV lower.", "As a test of the program alone, VASP made r²SCAN+rVV10 single points on the same structures for 1099 steps of smaller fragments without spin. Its barriers differed from our DFT code's by a mean 0.004 eV (0.6% of their mean size), and by at most 0.03."], "outcome": "The top is a saddle that was converged on DFT's forces, with a negative curvature along its mode. DFT relaxations from its two sides gave the structures before and after it. Those could stop at 0.05 eV/Å, so either may be a shelf and no true minimum.", "top_above_the_reactants_eV": {"rev-vdW-DF2": 1.15, "r²SCAN+rVV10": 1.19, "optB88-vdW": 1.16, "RPBE": 1.21, "range": "0.06 eV, 5% of their mean size (0.04 eV without RPBE)"}, "reaction_energy_eV": {"rev-vdW-DF2": 0.07, "r²SCAN+rVV10": 0.05, "optB88-vdW": -0.01, "RPBE": -0.13, "range": "0.20 eV, of values near zero (0.08 eV without RPBE)", "signs": "differ, but only by RPBE's"}, "rates": {"about": "By transition-state theory, at kT/h over the highest in free energy of the top and the two sides, with no tunnelling, diffusion or count of equivalent paths. Where two fragments meet, a constant is per site, and is to be multiplied by both coverages. The adsorbate's atoms vibrate harmonically on a rigid slab, with imaginary modes and those under 50 cm⁻¹ raised to that, which understates the entropy of what is loosely bound.", "°C": [200, 300, 400], "forward": {"rev-vdW-DF2_zero_point_change_to_the_top_eV": -0.16, "rev-vdW-DF2_prefactor_over_the_top_at_300_°C_per_s": "4.9e+12", "log10_rate_constant_per_s": {"rev-vdW-DF2": [2.1, 4.0, 5.3], "r²SCAN+rVV10": [1.7, 3.6, 5.0], "optB88-vdW": [2.0, 3.9, 5.2], "RPBE": [1.4, 3.4, 4.9], "range": [0.7, 0.6, 0.4], "range_without_RPBE": [0.4, 0.4, 0.3]}}, "backward": {"rev-vdW-DF2_zero_point_change_to_the_top_eV": -0.04, "rev-vdW-DF2_prefactor_over_the_top_at_300_°C_per_s": "7.8e+11", "log10_rate_constant_per_s": {"rev-vdW-DF2": [0.9, 2.8, 4.1], "r²SCAN+rVV10": [0.3, 2.3, 3.7], "optB88-vdW": [-0.1, 2.0, 3.4], "RPBE": [-1.9, 0.5, 2.2], "range": [2.8, 2.3, 1.9], "range_without_RPBE": [1.0, 0.8, 0.7]}}}, "in_rev-vdW-DF2": {"apart": {"CH3CH*": "C to 2 Si", "CH2CH*": "C to 1 Si", "H*": "H to 1 Si"}, "along_the_path": {"before": {"eV_against_the_top_on_the_structures_mesh": -0.99, "parting_C3–H6_Å": 1.1, "bonded": "C to 1 Mo and 1 Si"}, "top": {"eV_against_the_top_on_the_structures_mesh": 0.0, "parting_C3–H6_Å": 1.64, "bonded": "C to 1 Mo and 1 Si; H to 1 Si"}, "after": {"eV_against_the_top_on_the_structures_mesh": -0.87, "parting_C3–H6_Å": 2.97, "bonded": "C to 1 Mo and 1 Si; C to 1 Mo; H to 1 Si"}}, "at_the_top": {"bonds_to_the_slab_Å": {"C1–Si(s)": [1.87], "C1–Mo(s)": [2.52], "H6–Si(s)": [1.65]}, "own_bonds_Å": {"C1–H2": 1.1, "C1–C3": 1.41, "C3–H4": 1.1, "C3–H5": 1.09}, "bader_charge_e": -1.15, "bader_charges_e": {"C1": -0.85, "H2": 0.03, "C3": -0.02, "H4": 0.04, "H5": 0.05, "H6": -0.39}, "work_function_eV": {"clean": 4.58, "with_it": 4.29}, "d_band_centre_of_the_bonded_atoms_when_clean_eV": -0.28, "largest_move_of_a_slab_atom_Å": 0.23, "wavenumbers_cm-1": "1013i 139 229 276 337 499 554 816 897 981 1025 1183 1253 1409 1474 2987 2994 3075", "structure_Å": "C1 0.00 0.00 1.18; H2 -0.88 0.60 1.43; C3 1.11 0.17 2.04; H4 1.94 -0.54 1.99; H5 0.94 0.63 3.02; H6 2.05 1.43 1.61; Mo(s) 0.78 0.49 -1.17; Si(s) -0.47 -1.39 0.01; Si(s) 2.62 1.95 0.15"}}, "run_times": ["a search for a fragment's poses with the learned potential PET-MAD (90 atoms): 207 s on 16 vCPUs (AMD EPYC).", "a search for a step's saddles with the learned potential PET-MAD (90 atoms): 1,465 s on 16 vCPUs (AMD EPYC).", "rev-vdW-DF2 search for a saddle and its ends in our DFT code, with the learned potential PET-MAD choosing the steps (90 atoms): 728 s on 16 vCPUs (AMD EPYC).", "rev-vdW-DF2 relaxation of a slab in our DFT code (84 atoms): 23 s on 16 vCPUs (AMD EPYC).", "rev-vdW-DF2 single point on a slab in our DFT code, with a search for lower electronic states, 3 runs (84 to 90 atoms): 16 to 327 s each on 16 vCPUs (AMD EPYC).", "r²SCAN+rVV10 single point on a slab in our DFT code, with a search for lower electronic states, 2 runs (84 to 90 atoms): 92 to 135 s each on 16 vCPUs (AMD EPYC).", "optB88-vdW single point on a slab in our DFT code, with a search for lower electronic states, 2 runs (84 to 90 atoms): 29 to 49 s each on 16 vCPUs (AMD EPYC).", "RPBE single point on a slab in our DFT code, with a search for lower electronic states, 2 runs (84 to 90 atoms): 41 to 43 s each on 16 vCPUs (AMD EPYC).", "searches for saddles and their ends with a learned potential, and not DFT (90 atoms): 25 s on one shared H100.", "rev-vdW-DF2 force constants of an adsorbate by finite differences in our DFT code (90 atoms): 577 s on 16 vCPUs (AMD EPYC)."]}